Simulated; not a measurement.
{"formula": "Y2Cu2Au", "space_group": "C2/m", "property": "orbital make-up of the electronic states", "method": {"name": "r²SCAN, with Löwdin's projections of the states", "program": "our DFT code", "known_error": "In our tests on 61 crystals, our DFT code and VASP agreed within 0.05 eV on a centre and 1 point on a share nine times in ten, but another choice of orbitals often changes a share by 10 to 60% of itself, and typically moves a centre by 0.1 eV, or by 0.3 for an early metal's d and 0.7 for a metal's p."}, "notes": ["Our DFT code projects the states on free atoms' orbitals, made orthogonal by Löwdin's method, and our own script averages over energy, so counts and shares are approximate.", "A shell's centre is the mean energy of the middle 80% of its filled states, over all its element's atoms, and its marks are the means around their 10% and 90% points. Its count includes its share of the bonds, so a formally empty shell has one too.", "Energies are from the Fermi level, and states are counted down to −12 eV, or −17 for Y 4d. A shell may have gaps between its marks, so its centre is a mean and needn't be a level. Weight in a distant band can pull a mark far out, and the centre too.", "Densities of states are of both spins, and are converged to about 5%, except beside narrow peaks and in dips. Those at the Fermi level are averaged over about 0.1 eV, so beside a steep edge they take in its tail.", "The rest of the states lies in shells that aren't named, such as most elements' outer s, or in no orbital, as between the atoms. Most metals' empty p shells aren't projected on, so their neighbours' counts and shares take in part of that weight.", "The d shell of Y is wide enough to take in part of the neighbours' states, so its weight in the filled states and at the Fermi level can be too high.", "These states are calculated without spin–orbit coupling, which would split Au 5d."], "structure": {"cell": {"a": 10.338, "b": 4.082, "c": 10.698, "beta": 114.05}, "sites": [["Y", "4i", 0.0132, 0, 0.3396], ["Y", "4i", 0.19, 0, 0.1106], ["Cu", "4i", 0.3687, 0, 0.446], ["Cu", "4i", 0.4751, 0, 0.1061], ["Au", "4i", 0.283, 0, 0.6699]], "relaxed_in": "r²SCAN", "starting_structure": "a calculated one from the Alexandria database"}, "values": {"filled_shells": {"Y 4d": {"electrons_per_atom": 2.1, "centre_eV": -2.21, "lower_mark_eV": -5.5, "upper_mark_eV": -0.2}, "Cu 3d": {"electrons_per_atom": 9.7, "centre_eV": -3.13, "lower_mark_eV": -4.0, "upper_mark_eV": -2.5}, "Au 5d": {"electrons_per_atom": 9.6, "centre_eV": -5.48, "lower_mark_eV": -6.0, "upper_mark_eV": -3.8}}, "states_at_the_fermi_level_per_eV_per_atom": 0.62, "mean_states_per_eV_per_atom_in_ranges_from_the_fermi_level": {"−1.5 to 0 eV": 0.47, "−0.3 to 0 eV": 0.63, "0 to 0.3 eV": 0.7, "0 to 1.5 eV": 0.83}, "shares_at_the_fermi_level_percent": {"Y 4d": 63, "Cu 3d": 4, "Au 5d": 2, "the rest": 31}, "states_at_the_fermi_level_per_eV_per_atom_of_its_element": {"Y 4d": 0.97, "Cu 3d": 0.067, "Au 5d": 0.053}}, "ground_state": {"method": "r²SCAN", "program": "our DFT code", "energy_above_hull_meV_per_atom": 78, "magnetic_order": "none"}, "notes_on_the_results": {"notes": ["Within 1.5 eV of the Fermi level the density of states, per eV and atom and averaged over about 0.1 eV, is highest (1.00) at +1.05 eV. Within 1.5 eV of the Fermi level it is lowest (0.34) at the lower end of that range."]}, "run_times": {"this_property": ["Our DFT code, r²SCAN single point with density of states (10 atoms, 10×10×10 k-mesh, 18×18×18 k-mesh for the density of states): 4.3 min on 16 vCPUs (Intel Xeon)."]}}